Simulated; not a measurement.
{"formula": "Ta2NiZn3", "space_group": "P6_3/mmc", "property": "relaxed structure and formation energy", "method": {"name": "r²SCAN", "program": "dft", "known_error": "On magnetic metals in our tests, it missed measured formation enthalpies by 0.08 eV per atom and volumes by 2% on average. Its competing phases and elements may have used any of our builds. Put on one zero, their energies agreed within 0.13 meV per atom in nine of ten, but about one magnetic run in fifty ended in another state."}, "notes": ["A learned potential took the relaxation's first steps, and DFT finished it. No distortion of lower symmetry was looked for, except any that an order of spins or orbitals brings, so the crystal may be unstable against one.", "The values with spin–orbit coupling rest on a further run, with no atom moved and the spins started along c. All the others leave it out.", "The hull is built from a list of measured and predicted phases of these elements, in the same method. Most of those were relaxed by a learned potential and then loosely by DFT, which in a few left the potential's cell as it was.", "In our tests the cohesive energies of 22 transition metals missed by 0.4 eV per atom on average, and a compound carries its elements' errors in proportion.", "The states at the Fermi level are averaged over about 0.1 eV.", "The formation energy is relative to bcc Ta, ferromagnetic fcc Ni and hcp Zn.", "Our list of phases has no other structure of this formula, so none was compared."], "caution": "Some of these results are doubtful; see the notes after them.", "values": {"formation_energy_eV_per_atom": -0.16, "energy_above_hull_meV_per_atom": 40, "cohesive_energy_eV_per_atom": 4.32, "band_gap_eV": 0.0, "states_at_fermi_level_per_eV_per_atom": 0.62, "unenhanced_sommerfeld_coefficient_mJ_per_K2_per_mol_of_atoms": 1.47, "density_g_per_cm3": 12.15, "volume_Å3_per_atom": 14.05, "magnetic_order": "ferromagnetic", "kind_of_order_is_decided_in_this_method": true, "net_moment_μB_per_formula_unit": 1.28, "formation_energy_with_spin_orbit_eV_per_atom": -0.161, "band_gap_with_spin_orbit_eV": 0.0, "states_at_fermi_level_with_spin_orbit_per_eV_per_atom": 0.63, "dimensions_of_bonding": 3, "is_polar": false, "nearest_neighbours_Å": {"Zn–Zn": 2.45, "Ni–Zn": 2.46, "Ta–Zn": 2.86}, "neighbours": {"Ta": "9 Zn (3 at 2.86 and 6 at 2.89 Å), 3 Ni at 2.90 Å and 4 Ta (1 at 2.98 and 3 at 3.02 Å)", "Ni": "6 Zn at 2.46 Å and 6 Ta at 2.90 Å [icosahedron]", "Zn": "4 Zn (2 at 2.45 and 2 at 2.50 Å), 2 Ni at 2.46 Å and 6 Ta (2 at 2.86 and 4 at 2.89 Å) [icosahedron]"}, "shortest_distances_of_other_pairs_Å": {"Ni–Ni": 3.98}, "lowest_mixture_of_other_formulas": [{"formula": "TaZn2", "space_group": "P6_3/mmc", "share_of_atoms": 0.75, "formation_energy_eV_per_atom": -0.16, "structure_is_from": "the Materials Project"}, {"formula": "TaNi3", "space_group": "I4/mmm", "share_of_atoms": 0.2, "formation_energy_eV_per_atom": -0.341, "structure_is_from": "the Materials Project"}, {"formula": "Ta2Ni", "space_group": "I4/mcm", "share_of_atoms": 0.05, "formation_energy_eV_per_atom": -0.253, "structure_is_from": "the Materials Project"}], "energy_above_that_mixture_meV_per_atom": 40}, "structure": {"cell": {"a": 4.944, "c": 7.964}, "sites": [["Ta", "4f", "1/3", "2/3", 0.0628], ["Ni", "2a", 0, 0, 0], ["Zn", "6h", 0.8316, 0.6632, 0.25]], "relaxed_in": "r²SCAN", "before_relaxation": {"source": "a calculated one from the Alexandria database", "space_group": "P6_3/mmc", "cell": {"a": 4.998, "c": 8.022}, "sites": [["Ta", "4f", "1/3", "2/3", 0.0638], ["Ni", "2a", 0, 0, 0], ["Zn", "6h", 0.8314, 0.6628, 0.25]]}}, "notes_on_the_results": {"notes": ["DFT often gives a metal weak moments that the real one lacks, so this one's may not be real."]}, "run_times": {"relaxation_and_ground_state": ["The learned potential PET-OMat, first guess at the structure, which DFT may not use (12 atoms): 8 s on 4 vCPUs (AMD EPYC).", "r²SCAN single point, 11 runs (12 atoms): from 9 s (75 k-points, spin-polarised) to 38 s (245 k-points, spin-polarised, light settings) on 4 vCPUs, summing to 3.7 min.", "r²SCAN single point, 8 runs (spin-polarised): from 12 s (24 atoms, 120 k-points, light settings) to 44 s (24 atoms, 400 k-points) on 16 vCPUs, summing to 2.5 min.", "r²SCAN relaxation (12 atoms, 320 k-points, spin-polarised, 5 steps): 8 s on 16 vCPUs (AMD EPYC).", "r²SCAN single point, 2 runs (12 atoms, 245 k-points, spin-polarised, light settings): 51 s to 2.9 min each on 4 vCPUs (Intel Xeon).", "r²SCAN single point with band energies (12 atoms, 800 k-points, bands at 129 k-points, spin-polarised): 20 s on 16 vCPUs (AMD EPYC).", "r²SCAN single point with density of states (12 atoms, 144 k-points, 1,152-point k-mesh for the density of states, spin-polarised): 14 s on 16 vCPUs (AMD EPYC).", "r²SCAN+SOC single point with density of states (12 atoms, 144 k-points, 1,152-point k-mesh for the density of states): 30 s on 16 vCPUs (AMD EPYC).", "Together these used 89 vCPU-minutes."]}}